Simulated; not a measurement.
{"film": "Mo", "face": "Mo(110)", "precursor": "Mo(CH2CHCH2)Cp(CO)2", "co_reactants": ["CH3CH2OH"], "abbreviations": {"CpH": "cyclopentadiene, C5H6", "Cp": "cyclopentadienyl, C5H5"}, "about": "A calculated cycle of thermal atomic layer deposition (ALD), in growth on one face of the film itself, so it says nothing of nucleation on another material. Its values are calculated, and use a measurement only where they say so. The precursor and the process may never have been tried, and volatility wasn't calculated. * marks an adsorbed species, (g) a gas and (s) a solid. Formulas show which atoms are joined, and no multiple bonds.", "caveat": "In rev-vdW-DF2's tests of this slab with Cl, CO and an adatom, a finer k-mesh than the energies' moved an energy of adsorption by up to 0.03 eV (1.5%), a wider cell (where the site was the same) by 0.02 eV (0.8%), and more held layers by 0.02 eV (0.9%), where the percentages are of those energies' mean size. ", "series": ["Thermal ALD on Mo(110) with CH3CH2OH, in which the metal's precursor changes", "Thermal ALD on Mo(110) from Mo(CH2CHCH2)Cp(CO)2, in which the co-reactant changes", "Thermal ALD from Mo(CH2CHCH2)Cp(CO)2 and CH3CH2OH, in which the film or its face changes"], "conditions": "Mo(CH2CHCH2)Cp(CO)2 at 10 Pa for 2 s, then CH3CH2OH at 100 Pa for 10 s, each followed by 5 s in vacuum.", "method": {"slab": "The slab was cut from the crystal at rev-vdW-DF2's lattice (a = 3.149 Å), and is 6.7 Å thick, with its lowest 50% of atoms held.", "dft": "Plane-wave PAW DFT in our DFT code. Each adsorbed fragment and each step was calculated alone on a slab about 11 to 14 Å wide. Learned potentials proposed poses and paths, and rev-vdW-DF2 gave the structures and the adsorbates' harmonic vibrations. r²SCAN+rVV10, optB88-vdW and RPBE are single points on those. optB88-vdW is close kin to rev-vdW-DF2, so their agreement shows little. RPBE has no dispersion, and can leave a molecule unbound on those structures, which acts as a false barrier to its landing, so its kinetics means little for bulky precursors.", "network": "The steps were listed by rule: the loss of each ligand, the scissions of small fragments, chosen transfers of H and of ligands, and the ways to volatile products. A step outside that list may be faster. A metal complex or silane that any of our cycles doses is taken only in the pose in which it lands, even where a step makes it on the face. Some have a form that is lower by 0.2 to about 2 eV, so such a step can be far too slow. A larger ligand breaks down only by the one or two routes that a rough search with the learned potential PET-MAD found easiest, and takes H in one order. That choice matters: for one Ru precursor, adding other cycles' carbon fragments cut the growth 7 to 600 times, and the precursor's own deposition thousands of times.", "rates": "Harmonic transition-state theory, on the adsorbates' own modes less a saddle's lowest, with those under 50 cm⁻¹ raised to that, and ideal gases with their full entropy. There's no tunnelling, and equivalent paths count once. Diffusion and a molecule's landing in its adsorbed state are assumed to have no barrier. An atom joins or leaves a solid, with no barrier, as a bare adatom. On a flat face a lone one usually lies well above the solid, so the last ligand may leave more easily at a real step or island. A metal atom can also do so with one of the face's O, as at a kink, and in a further run with one halogen. Either can give etching, which may or may not be real. Where DFT's layers of a compound film's own elements, or of Al or Zn, gather into islands, atoms also pass straight between those and the solids, which can speed etching as well as growth, though a step's values are a lone adatom's. Other atoms first have to leave theirs.", "simulation": "Our own mean-field rate equations, with 15 sites a nm² and nothing fitted to measurements, ran from the clean face for up to 100 cycles. Residues can go on building up for thousands, so even a growth that isn't marked as still changing may later fall, or stop. By-products never return, one with a metal, Si or B but no C or H leaves no faster than its vapour pressure in that functional allows (where it isn't also a reactant, and the calculated solids and 100 Pa of O2 can make it up; RPBE's is often many powers of ten above the others', and can give false etching), and the face keeps its structure. In a cycle, residues stay on top and block the face, and a solid that their chemical potentials favour is only noted. The precursor was also run by itself, on the steps that all its cycles on this face share, and once more with its metal's carbides, nitrides, oxides and phosphides free to grow and one atomic layer of the film within reach. Any carbon of its own can also become graphite, with no barrier, in a third such run, and in no other. In those three its own O, and its N except on a nitride, are crowded as its other fragments are. No other solid has a surface of its own, so the model can miss the growth of an oxide that ends a real window. The cycles ended sooner only where they repeated exactly, or were very slow to integrate. Any others are marked as still changing if their deposit varied by over 5% plus 0.005 atoms a nm² in the last 30, unless they swing. A swing's mean can depend on the time steps. Bare foreign adatoms that are under 1e-20 a site name no solid, unless the face also holds islands of them, or bare carbon chains.", "crowding": "A fragment's binding weakens as in DFT's layers of it, or of one with the same two or more atoms other than H, and steeply beyond the densest, which a small cell can make too sharp for a large ligand. Any other, and NH3, is raised by the layer's spreading pressure times its van der Waals footprint, and if it's volatile by at most its binding. Any attraction in DFT's layers is left out, unless single atoms gather into islands. A gas with a calculated vapour pressure counts as volatile above 1e-4 Pa, a sharp switch that can itself start or stop the growth. Only this cycle's own layers lend their curves, so another cycle on this face may crowd the same fragment differently. A molecule that may lie on top of the layer takes almost no room, so one that evaporates slowly can pile up past a layer. A metal complex's saddle is raised as its reactants are, and any other by the mean of its two sides. There are no hydrogen bonds between unlike species, so NH3 and H2O are hindered too much. In 5678 of our rev-vdW-DF2 calculations of a fragment or a saddle in a layer of another, made after this rule was chosen, the mean rise was 0.52 eV, and 0.80 eV by this rule, whose mean error was 0.50 eV (77% of the rises' mean size). 40% of those layers were of O, CO, Cl or F, and 75% on pure metals. A full layer can jam, since a step's products need their whole size in it, which can give a false lack of growth. Growth can be very sensitive to those sizes: making one residue 7% smaller cut one cycle's a hundredfold, and giving fragments that differ only in H their own sizes, in place of one, moved some onsets by over 200 K, in several functionals alike. The model also assumes that H crowds only H, that bare metal atoms crowd only each other, that a co-reactant's own O, N, halogen, Si, B, Al or Zn species crowd only each other (but for O beside a halide or oxide precursor), and that all the rest crowd each other. In DFT's layers those groups do crowd each other. The assumption stands in for a real layer's defects and for reactions on top of it, so the groups' amounts can add up to more than a real face holds. One further run has a single group. Where a layer was calculated in two cells, and its lone fragment binds more strongly in the wider one than in the narrower, that gain is left out, as is any smaller repulsion."}, "checks_against_measurements": ["This model missed our pass mark against published processes (70% of each outcome right, and temperatures within 50 K, better than guessing their median and 75% in order). So did an earlier version, whose cases guided its changes. It ran at its own doses, on flat faces, and is fitted to no case, but wasn't built blind to any. Growth counted, self-limited or not, at any temperature that the paper tried, unless one foreign solid stayed favoured. The figures are rev-vdW-DF2's. Its new cases are too few for a pass. Of 6 processes that grew the metal, it grew it in 3, but all of those are just old cases with one more dose. In 6 that grew an oxide or a nitride, it grew no metal, but nothing else either. For 7 precursors, its temperatures of decomposition were a mean 219 K from the published ones (42% of the absolute temperature; +162 K with its sign), or 120 K (23%; +40 K) if their carbon can become graphite, against 85 K for guessing their median. Many of the published ones are only upper bounds, and one is disputed. On the old cases, which are no test of the changes, it grew the metal in 19 of the 24 that did (RPBE in 4, and rev-vdW-DF2 in 2 if every adsorbate crowds every other), and wrongly in 3 of the 11 that didn't. It was off by 78 K (16%; +58 K) in 18 lowest reported temperatures of growth, against 47 K for guessing, and by 267 K (50%; +255 K) in 8 of decomposition, or 126 K (24%; +37 K) with graphite, against 86 K. Temperatures outside 50 to 650 °C count as those ends, and without graphite 9 of the 15 precursors didn't decompose below 650 °C. Most of the processes that grew the metal burn the ligands of Ru, Rh or Ir, and none confirms the model's growth from a chloride, or of a silicide or an aluminide.", "Against the tabulated enthalpies of 26 whole reactions of 12 precursors (halides, carbonyls and RuO₄), for each molecule of precursor, the mean absolute error was 1.57 eV (47% of the mean size) in rev-vdW-DF2, 1.59 (47%) in r²SCAN+rVV10, 1.94 (57%) in optB88-vdW and 1.76 (52%) in RPBE. Every one was too far uphill in every method, so the methods' spread doesn't show this error. VASP repeated three of them in all but RPBE, and was a further 0.05 to 0.36 eV uphill (2% to 13% of the error). In rev-vdW-DF2, 93 differences between them of over 0.3 eV (5.1 on average) were 15% off, and 95% had the right sign. So rev-vdW-DF2 missed our pass mark (0.5 eV and 15%). For 3 that burn two precursors' ligands, the mean absolute error was 5.53 eV (8.9% of the mean size) in rev-vdW-DF2, 4.46 (7.1%) in r²SCAN+rVV10, 5.67 (9.1%) in optB88-vdW and 4.88 (7.8%) in RPBE. So rev-vdW-DF2 missed our pass mark (the same).", "Against 15 barriers of small molecules on Ru, Rh, Ir and NiAl, derived from measurements (three are those of functionals that match molecular beams, one of them RPBE), the mean absolute error was 0.41 eV (46% of the mean size) in rev-vdW-DF2, 0.50 (55%) in r²SCAN+rVV10, 0.35 (39%) in optB88-vdW and 0.16 (18%) in RPBE. On average rev-vdW-DF2 put the 7 from the gas 0.56 eV (77%) too low, the 5 splittings on the surface 0.29 eV (31%) too low and the 3 recombinations 0.28 eV (22%) too high. In rev-vdW-DF2, 29 differences between them of over 0.2 eV (0.87 on average) were 58% off, and 86% had the right sign. So rev-vdW-DF2 missed our pass mark (0.2 eV and 25%, with differences under 50% off and 85% right in sign). RPBE met it. Trends between faces are barely tested. No measured case had a halogen, a precursor or a large ligand, or was on Mo or a silicide.", "Against 9 binding energies of H, O and small molecules on Ru, Rh and Ir, derived from measurements, the mean absolute error was 0.33 eV (29% of the mean size) in rev-vdW-DF2, 0.49 (43%) in r²SCAN+rVV10, 0.33 (29%) in optB88-vdW and 0.29 (25%) in RPBE. In rev-vdW-DF2, all of them were too strong. RPBE's error is mostly that of NH₃ and two alkanes, which it binds too weakly or not at all. In rev-vdW-DF2, 7 differences between them of over 0.2 eV (0.61 on average) were 25% off, and 100% had the right sign. So rev-vdW-DF2 missed our pass mark (0.2 eV and 25%, with differences under 50% off and 85% right in sign). Trends between faces are barely tested. No measured case had a halogen, a precursor or a large ligand, or was on Mo or a compound."], "this_network": {"fragments": 86, "steps": {"with a saddle": 125, "with no saddle on their lowest proposed path": 1, "with an estimated top": 5}, "layers": 13}, "how_steps_are_given": "Each functional's list is the reaction energy and the barrier (electronic, in eV), and log10 of the rate constant per second at 200, 300 and 400 °C. All are for the bare face, and count from reactants that lie apart, so crowding changes them. A rate is the constant times each reactant's coverage, and a landing's is for one site at its dose's pressure. The bonds and the prefactor are rev-vdW-DF2's, and the prefactor goes with the electronic barrier at 300 °C. The lists of fastest steps rank only scissions, chosen transfers and desorption, and not additions or most other reverse steps, which may be faster.", "cycle": {"simulation": "rev-vdW-DF2's at 400 °C", "outcome": "no growth of Mo, with solid C favoured", "route": "A closed route for one unit of film, which doesn't run at any useful rate. It's pieced together from the commonest steps in any of that simulation's cycles, with a preference for taking up a co-reactant and for ordinary by-products.", "net": {"reaction": "Mo(CH2CHCH2)Cp(CO)2(g) + 3 CH3CH2OH(g) → Mo(s) + 8/3 CH3CHCH2(g) + 3 CH3CHO(g) + 2 CO(g)", "electronic energy, and free energy at 200, 300 and 400 °C with each gas at 1 bar, in eV": {"rev-vdW-DF2": [3.2, -0.3, -0.94, -1.57], "r²SCAN+rVV10": [3.57, 0.06, -0.58, -1.21], "optB88-vdW": [3.03, -0.47, -1.11, -1.75], "RPBE": [2.14, -1.36, -2.01, -2.64]}, "agreement": "The functionals agree on the sign at 300 °C, where they differ by up to 1.43 eV, or 123% of its mean size.", "by_other_methods": {"about": "Enthalpy at 298 K, partly from measurement. The gases and the solid's free atoms are in each method, in Gaussians, with rev-vdW-DF2's vibrations. The atoms condense by their elements' measured enthalpies of sublimation (CRC Handbook, 2000), and a compound forms from its elements in rev-vdW-DF2. It has no spin–orbit coupling, whose lowering of a heavy atom would put deposition further downhill. No rate or simulation uses it. Against the tabulated enthalpies of 12 reductions of gaseous halides and oxides by H₂, the mean absolute error was 0.46 eV (20% of the mean size) in ωB97M-V, 0.55 (23%) in ωB97M(2) and 0.35 (15%) in CCSD(T). So ωB97M-V missed our pass mark (0.5 eV and 15%). On the 26 reactions by which the slabs' methods were checked, the mean absolute error was 0.72 eV (21% of the mean size) in ωB97M-V, 0.85 (25%) in ωB97M(2) and 0.32 (9.4%) in CCSD(T). On the 3 that burn ligands, the mean absolute error was 1.68 eV (2.7% of the mean size) in ωB97M-V, 1.68 (2.7%) in ωB97M(2) and 0.32 (2.1%) in CCSD(T) (on the 1 that gave a value). No scored case had Rh or Ir.", "enthalpy_at_25_°C_eV": {"CCSD(T)": 1.83, "ωB97M-V": 1.4, "ωB97M(2)": 2.21}}}, "doses": [{"dose": "Mo(CH2CHCH2)Cp(CO)2", "sum": "Mo(CH2CHCH2)Cp(CO)2(g) + 6 H* → Mo(s) + 8/3 CH3CHCH2(g) + 2 CO(g)", "steps": [{"step": "Mo(CH2CHCH2)Cp(CO)2(g) → Mo(CH2CHCH2)Cp(CO)2*", "rev-vdW-DF2": [-5.17, 0.0, 3.7, 3.7, 3.6], "r²SCAN+rVV10": [-5.74, 0.0, 3.7, 3.7, 3.6], "optB88-vdW": [-4.85, 0.0, 3.7, 3.7, 3.6], "RPBE": [-2.33, 0.0, 3.7, 3.7, 3.6]}, {"step": "Mo(CH2CHCH2)Cp(CO)2* → MoCp(CO)2* + CH2CHCH2*", "times": "8/3", "note": "Its top isn't a converged saddle, but is held where a learned potential's was.", "rev-vdW-DF2": [-1.34, 0.14, 11.3, 11.6, 11.8], "r²SCAN+rVV10": [-1.46, 0.15, 11.2, 11.5, 11.7], "optB88-vdW": [-1.33, 0.1, 11.7, 11.9, 12.1], "RPBE": [-1.49, 0.12, 11.5, 11.7, 11.9], "log10_prefactor": 12.8}, {"step": "MoCp(CO)2* → MoCp(CO)* + CO*", "rev-vdW-DF2": [0.77, 0.92, 3.3, 5.1, 6.3], "r²SCAN+rVV10": [0.76, 0.96, 2.9, 4.7, 5.9], "optB88-vdW": [0.88, 0.9, 3.5, 5.2, 6.4], "RPBE": [1.12, 1.12, 2.6, 4.5, 5.9], "bonds_at_the_saddle": "Mo–C 2.69 Å", "log10_prefactor": 13.1}, {"step": "MoCp(CO)* → Mo(Cp)* + CO*", "rev-vdW-DF2": [0.57, 1.07, 1.7, 3.9, 5.5], "r²SCAN+rVV10": [0.62, 1.15, 0.8, 3.2, 4.9], "optB88-vdW": [0.5, 0.87, 3.8, 5.7, 7.0], "RPBE": [0.38, 0.38, 9.1, 10.1, 10.7], "bonds_at_the_saddle": "Mo–C 3.48 Å", "log10_prefactor": 13.3}, {"step": "Mo(Cp)* → Mo* + (Cp)*", "rev-vdW-DF2": [-0.03, 0.15, 11.0, 11.3, 11.5], "r²SCAN+rVV10": [-0.05, 0.18, 10.7, 11.1, 11.3], "optB88-vdW": [-0.07, 0.11, 11.4, 11.7, 11.9], "RPBE": [-0.12, 0.11, 11.4, 11.6, 11.8], "bonds_at_the_saddle": "Mo–C 3.27 Å", "log10_prefactor": 12.6}, {"step": "(Cp)* → CHCHCHCHCH*", "rev-vdW-DF2": [-0.53, 0.63, 6.7, 7.8, 8.6], "r²SCAN+rVV10": [-0.61, 0.65, 6.6, 7.7, 8.5], "optB88-vdW": [-0.52, 0.66, 6.4, 7.6, 8.4], "RPBE": [-0.46, 0.69, 6.2, 7.4, 8.2], "bonds_at_the_saddle": "C–C 2.00 Å", "log10_prefactor": 13.4}, {"step": "CHCHCHCHCH* → CHCHCCHCH* + H*", "rev-vdW-DF2": [-0.44, 0.43, 10.5, 11.0, 11.4], "r²SCAN+rVV10": [-0.53, 0.4, 10.7, 11.2, 11.6], "optB88-vdW": [-0.42, 0.48, 9.9, 10.5, 11.0], "RPBE": [-0.38, 0.49, 9.8, 10.5, 10.9], "bonds_at_the_saddle": "C–H 1.54 Å", "log10_prefactor": 14.8}, {"step": "CHCHCCHCH* → CHCHCCH* + CH*", "rev-vdW-DF2": [-0.7, 0.56, 7.8, 8.7, 9.4], "r²SCAN+rVV10": [-0.83, 0.51, 8.3, 9.2, 9.8], "optB88-vdW": [-0.64, 0.67, 6.5, 7.7, 8.6], "RPBE": [-0.72, 0.61, 7.2, 8.2, 9.0], "bonds_at_the_saddle": "C–C 1.90 Å", "log10_prefactor": 13.6}, {"step": "CHCHCCH* → C2H2* + CHC*", "rev-vdW-DF2": [-0.95, 0.41, 8.9, 9.6, 10.1], "r²SCAN+rVV10": [-1.09, 0.4, 9.0, 9.7, 10.2], "optB88-vdW": [-0.95, 0.46, 8.4, 9.2, 9.8], "RPBE": [-0.97, 0.46, 8.4, 9.2, 9.8], "bonds_at_the_saddle": "C–C 1.85 Å", "log10_prefactor": 13.2}, {"step": "CHC* → C2* + H*", "times": "1/3", "rev-vdW-DF2": [-0.15, 1.0, 3.8, 5.5, 6.6], "r²SCAN+rVV10": [-0.21, 1.02, 3.6, 5.3, 6.5], "optB88-vdW": [-0.14, 1.05, 3.3, 5.1, 6.3], "RPBE": [-0.1, 1.05, 3.3, 5.0, 6.3], "bonds_at_the_saddle": "C–H 1.39 Å", "log10_prefactor": 14.3}, {"step": "CH2CHCH2* + H* → CH3CHCH2*", "times": "8/3", "rev-vdW-DF2": [0.69, 1.01, 2.5, 4.4, 5.8], "r²SCAN+rVV10": [0.79, 1.11, 1.4, 3.6, 5.1], "optB88-vdW": [0.61, 0.99, 2.8, 4.7, 6.0], "RPBE": [0.48, 0.92, 3.5, 5.3, 6.5], "bonds_at_the_saddle": "C–H 1.54 Å", "log10_prefactor": 13.3}, {"step": "CH3CHCH2* → CH3CHCH2(g)", "times": "8/3", "rev-vdW-DF2": [1.74, 1.74, -0.9, 2.4, 4.6], "r²SCAN+rVV10": [1.98, 1.98, -3.4, 0.3, 2.8], "optB88-vdW": [1.62, 1.62, 0.3, 3.4, 5.5], "RPBE": [0.72, 0.72, 10.0, 11.3, 12.2], "log10_prefactor": 17.6}, {"step": "CHC* + H* → C2H2*", "times": "2/3", "rev-vdW-DF2": [0.03, 1.1, 2.0, 4.1, 5.5], "r²SCAN+rVV10": [0.08, 1.2, 1.0, 3.2, 4.8], "optB88-vdW": [0.01, 1.11, 1.9, 4.0, 5.4], "RPBE": [-0.01, 1.1, 2.0, 4.1, 5.5], "bonds_at_the_saddle": "C–H 1.69 Å", "log10_prefactor": 13.8}, {"step": "C2* → 2 C*", "times": "1/3", "rev-vdW-DF2": [0.13, 1.78, -5.2, -2.0, 0.3], "r²SCAN+rVV10": [0.1, 1.82, -5.6, -2.3, 0.1], "optB88-vdW": [0.21, 1.78, -5.1, -1.9, 0.4], "RPBE": [0.35, 1.74, -4.7, -1.5, 0.7], "bonds_at_the_saddle": "C–C 2.06 Å", "log10_prefactor": 13.7}, {"step": "CO* → CO(g)", "times": "2", "rev-vdW-DF2": [1.97, 1.97, -4.7, -1.1, 1.4], "r²SCAN+rVV10": [2.17, 2.17, -6.7, -2.8, -0.1], "optB88-vdW": [1.91, 1.91, -4.0, -0.5, 1.8], "RPBE": [1.45, 1.45, 0.9, 3.5, 5.3], "log10_prefactor": 16.2}, {"step": "C* + H* → CH*", "times": "2/3", "rev-vdW-DF2": [0.01, 1.12, 1.5, 3.6, 5.0], "r²SCAN+rVV10": [0.03, 1.21, 0.5, 2.7, 4.3], "optB88-vdW": [-0.04, 1.13, 1.4, 3.5, 4.9], "RPBE": [-0.16, 1.08, 1.9, 3.9, 5.3], "bonds_at_the_saddle": "C–H 1.53 Å", "log10_prefactor": 13.4}, {"step": "C2H2* + CH* → CHCHCH*", "times": "5/3", "rev-vdW-DF2": [1.16, 1.34, -1.6, 0.9, 2.7], "r²SCAN+rVV10": [1.32, 1.47, -3.0, -0.2, 1.7], "optB88-vdW": [1.18, 1.36, -1.9, 0.7, 2.5], "RPBE": [1.22, 1.38, -2.0, 0.6, 2.4], "bonds_at_the_saddle": "C–C 1.84 Å", "log10_prefactor": 12.7}, {"step": "CHCHCH* + H* → CH2CHCH*", "times": "5/3", "rev-vdW-DF2": [0.43, 0.82, 4.0, 5.6, 6.7], "r²SCAN+rVV10": [0.51, 0.91, 3.0, 4.8, 6.0], "optB88-vdW": [0.37, 0.78, 4.4, 5.9, 7.0], "RPBE": [0.35, 0.76, 4.7, 6.1, 7.2], "bonds_at_the_saddle": "C–H 1.53 Å", "log10_prefactor": 12.8}, {"step": "MoCp(CO)2* + CH2CHCH* → Mo(CH2CHCH)Cp(CO)2*", "times": "5/3", "rev-vdW-DF2": [0.57, 1.02, 2.1, 4.0, 5.4], "r²SCAN+rVV10": [0.7, 1.12, 1.1, 3.2, 4.6], "optB88-vdW": [0.56, 1.01, 2.2, 4.1, 5.5], "RPBE": [0.66, 1.11, 1.2, 3.3, 4.7], "bonds_at_the_saddle": "Mo–C 3.54 Å", "log10_prefactor": 13.0}, {"step": "Mo(CH2CHCH)Cp(CO)2* + H* → Mo(CH2CHCH2)Cp(CO)2*", "times": "5/3", "rev-vdW-DF2": [1.14, 1.6, -3.3, -0.4, 1.7], "r²SCAN+rVV10": [1.17, 1.63, -3.7, -0.7, 1.5], "optB88-vdW": [1.14, 1.65, -3.8, -0.8, 1.4], "RPBE": [1.17, 1.71, -4.5, -1.3, 0.9], "bonds_at_the_saddle": "C–H 1.59 Å", "log10_prefactor": 13.7}, {"step": "Mo* → Mo(s)", "reaction_energy_eV": {"rev-vdW-DF2": -1.12, "r²SCAN+rVV10": -1.18, "optB88-vdW": -1.03, "RPBE": -0.99}}]}, {"dose": "CH3CH2OH", "sum": "3 CH3CH2OH(g) → 3 CH3CHO(g) + 6 H*", "steps": [{"step": "CH3CH2OH(g) → CH3CH2OH*", "times": "3", "rev-vdW-DF2": [-0.92, 0.0, 5.1, 5.0, 5.0], "r²SCAN+rVV10": [-1.08, 0.0, 5.1, 5.0, 5.0], "optB88-vdW": [-0.96, 0.0, 5.1, 5.0, 5.0], "RPBE": [-0.14, 0.0, 2.3, 2.2, 2.2]}, {"step": "CH3CH2OH* → CH3CH2O* + H*", "times": "3", "rev-vdW-DF2": [-1.61, 0.24, 12.0, 12.2, 12.3], "r²SCAN+rVV10": [-1.72, 0.26, 11.8, 12.0, 12.2], "optB88-vdW": [-1.63, 0.26, 11.7, 12.0, 12.1], "RPBE": [-1.41, 0.29, 11.5, 11.7, 11.9], "bonds_at_the_saddle": "O–H 1.19 Å", "log10_prefactor": 14.3}, {"step": "CH3CH2O* → CH3CHO* + H*", "times": "3", "rev-vdW-DF2": [-0.13, 0.8, 5.9, 7.1, 8.0], "r²SCAN+rVV10": [-0.21, 0.82, 5.8, 7.0, 7.9], "optB88-vdW": [-0.01, 0.89, 4.9, 6.3, 7.3], "RPBE": [0.03, 0.93, 4.6, 6.0, 7.0], "bonds_at_the_saddle": "C–H 1.56 Å", "log10_prefactor": 14.2}, {"step": "CH3CHO* → CH3CHO(g)", "times": "3", "rev-vdW-DF2": [2.13, 2.13, -4.5, -0.7, 2.0], "r²SCAN+rVV10": [2.4, 2.4, -7.4, -3.1, 0.0], "optB88-vdW": [2.1, 2.1, -4.2, -0.4, 2.3], "RPBE": [1.13, 1.13, 6.1, 8.1, 9.5], "log10_prefactor": 18.1}]}]}, "competing_reactions": {"fastest_steps_of_each_reactant_and_ligand": {"Mo(CH2CHCH2)Cp(CO)2*": [{"step": "Mo(CH2CHCH2)Cp(CO)2* → MoCp(CO)2* + CH2CHCH2*", "values": "as above"}, {"step": "Mo(CH2CHCH2)Cp(CO)2* → Mo(CH2CHCH)Cp(CO)2* + H*", "rev-vdW-DF2": [-1.14, 0.46, 9.8, 10.5, 11.0], "r²SCAN+rVV10": [-1.17, 0.46, 9.8, 10.5, 10.9], "optB88-vdW": [-1.14, 0.51, 9.3, 10.1, 10.6], "RPBE": [-1.17, 0.54, 9.0, 9.8, 10.4], "bonds_at_the_saddle": "C–H 1.59 Å", "log10_prefactor": 14.5}, {"step": "Mo(CH2CHCH2)Cp(CO)2* → Mo(CH2CHCH2)Cp(CO)* + CO*", "rev-vdW-DF2": [-0.02, 0.38, 8.9, 9.7, 10.2], "r²SCAN+rVV10": [-0.06, 0.42, 8.5, 9.3, 9.9], "optB88-vdW": [-0.1, 0.35, 9.3, 9.9, 10.4], "RPBE": [-0.27, 0.4, 8.7, 9.5, 10.0], "bonds_at_the_saddle": "Mo–C 2.74 Å", "log10_prefactor": 13.0}, {"step": "Mo(CH2CHCH2)Cp(CO)2* → Mo(CH2CHCH2)Cp(CO)2(g)", "rev-vdW-DF2": [5.17, 5.17, -35.8, -26.0, -19.1], "r²SCAN+rVV10": [5.74, 5.74, -41.9, -31.0, -23.4], "optB88-vdW": [4.85, 4.85, -32.4, -23.2, -16.7], "RPBE": [2.33, 2.33, -5.5, -1.0, 2.2], "log10_prefactor": 19.5}], "CH3CH2OH*": [{"step": "CH3CH2OH* → CH3CH2O* + H*", "values": "as above"}, {"step": "CH3CH2OH* → CH3CH2OH(g)", "rev-vdW-DF2": [0.92, 0.92, 7.4, 9.0, 10.1], "r²SCAN+rVV10": [1.08, 1.08, 5.8, 7.7, 8.9], "optB88-vdW": [0.96, 0.96, 7.0, 8.7, 9.8], "RPBE": [0.14, 0.14, 13.0, 13.1, 13.1], "log10_prefactor": 17.1}, {"step": "CH3CH2OH* → CH3CHOH* + H*", "rev-vdW-DF2": [-0.47, 0.66, 7.1, 8.1, 8.8], "r²SCAN+rVV10": [-0.54, 0.69, 6.8, 7.8, 8.5], "optB88-vdW": [-0.39, 0.74, 6.3, 7.4, 8.2], "RPBE": [-0.23, 0.78, 5.8, 7.0, 7.8], "bonds_at_the_saddle": "C–H 1.49 Å", "log10_prefactor": 13.9}], "CH2CHCH2*": [{"step": "CH2CHCH2* → CH2CHCH* + H*", "rev-vdW-DF2": [-0.37, 0.53, 9.2, 10.0, 10.6], "r²SCAN+rVV10": [-0.41, 0.58, 8.7, 9.6, 10.3], "optB88-vdW": [-0.37, 0.54, 9.1, 9.9, 10.5], "RPBE": [-0.35, 0.57, 8.9, 9.7, 10.4], "bonds_at_the_saddle": "C–H 1.76 Å", "log10_prefactor": 14.7}], "(Cp)*": [{"step": "(Cp)* → CHCHCHCHCH*", "values": "as above"}, {"step": "(Cp)* → cyclo[CCHCHCHCH]* + H*", "rev-vdW-DF2": [-0.31, 0.75, 6.2, 7.3, 8.2], "r²SCAN+rVV10": [-0.41, 0.75, 6.2, 7.4, 8.2], "optB88-vdW": [-0.29, 0.8, 5.7, 6.9, 7.8], "RPBE": [-0.27, 0.78, 5.9, 7.1, 8.0], "bonds_at_the_saddle": "C–H 1.51 Å", "log10_prefactor": 14.0}], "CO*": [{"step": "CO* → C* + O*", "rev-vdW-DF2": [-1.73, 0.83, 3.9, 5.4, 6.4], "r²SCAN+rVV10": [-1.88, 0.9, 3.1, 4.7, 5.8], "optB88-vdW": [-1.71, 0.82, 4.0, 5.4, 6.4], "RPBE": [-1.4, 1.03, 1.8, 3.6, 4.9], "bonds_at_the_saddle": "C–O 1.88 Å", "log10_prefactor": 12.7}, {"step": "CO* → CO(g)", "values": "as above"}]}, "the_precursor_alone": {"about": "One dose and purge of the precursor on the clean face at 400 °C, in rev-vdW-DF2's simulation.", "gases_given_off_less_taken_up_per_nm2": {"H2(g)": 4.1, "Mo(CH2CHCH2)Cp(CO)2(g)": -1.6}, "left_on_each_nm2": {"C2*": 2.4, "MoCp(CO)2*": 1.5, "C*": 0.51, "O*": 0.16}, "one_of_its_routes": "Mo(CH2CHCH2)Cp(CO)2(g) → MoCp(CO)2* + 5/2 H2(g) + 3/2 C2*", "steps": [{"step": "Mo(CH2CHCH2)Cp(CO)2(g) → Mo(CH2CHCH2)Cp(CO)2*", "values": "as above"}, {"step": "Mo(CH2CHCH2)Cp(CO)2* → MoCp(CO)2* + CH2CHCH2*", "values": "as above"}, {"step": "CH2CHCH2* → CH2CHCH* + H*", "values": "as above"}, {"step": "CH2CHCH* → CHCHCH* + H*", "rev-vdW-DF2": [-0.43, 0.39, 10.3, 10.8, 11.2], "r²SCAN+rVV10": [-0.51, 0.4, 10.2, 10.7, 11.1], "optB88-vdW": [-0.37, 0.41, 10.0, 10.6, 11.0], "RPBE": [-0.35, 0.4, 10.1, 10.7, 11.1], "bonds_at_the_saddle": "C–H 1.53 Å", "log10_prefactor": 14.2}, {"step": "CHCHCH* → C2H2* + CH*", "rev-vdW-DF2": [-1.16, 0.17, 11.2, 11.5, 11.7], "r²SCAN+rVV10": [-1.32, 0.15, 11.5, 11.8, 11.9], "optB88-vdW": [-1.18, 0.18, 11.1, 11.5, 11.7], "RPBE": [-1.22, 0.16, 11.4, 11.6, 11.9], "bonds_at_the_saddle": "C–C 1.84 Å", "log10_prefactor": 13.1}, {"step": "C2H2* → CHC* + H*", "rev-vdW-DF2": [-0.03, 1.07, 3.5, 5.3, 6.5], "r²SCAN+rVV10": [-0.08, 1.12, 3.0, 4.8, 6.1], "optB88-vdW": [-0.01, 1.1, 3.2, 5.0, 6.3], "RPBE": [0.01, 1.12, 3.0, 4.9, 6.2], "bonds_at_the_saddle": "C–H 1.69 Å", "log10_prefactor": 14.7}, {"step": "CHC* → C2* + H*", "values": "as above"}, {"step": "CH* → C* + H*", "rev-vdW-DF2": [-0.01, 1.11, 2.3, 4.2, 5.5], "r²SCAN+rVV10": [-0.03, 1.18, 1.5, 3.5, 4.9], "optB88-vdW": [0.04, 1.17, 1.6, 3.6, 5.0], "RPBE": [0.16, 1.24, 0.9, 3.0, 4.5], "bonds_at_the_saddle": "C–H 1.53 Å", "log10_prefactor": 13.9}, {"step": "2 C* → C2*", "times": "1/2", "rev-vdW-DF2": [-0.13, 1.65, -4.3, -1.3, 0.9], "r²SCAN+rVV10": [-0.1, 1.72, -5.0, -1.9, 0.4], "optB88-vdW": [-0.21, 1.57, -3.5, -0.6, 1.4], "RPBE": [-0.35, 1.39, -1.5, 1.1, 2.8], "bonds_at_the_saddle": "C–C 2.06 Å", "log10_prefactor": 13.2}, {"step": "2 H* → H2*, with no saddle by assumption", "times": "5/2", "note": "Many starts of H2* fell apart as they relaxed on the learned potential PET-MAD, so the simulation lets it split and rejoin with no saddle, beside any path that has one. DFT didn't test that.", "reaction_energy_eV": {"rev-vdW-DF2": 1.01, "r²SCAN+rVV10": 1.13, "optB88-vdW": 0.99, "RPBE": 0.95}}, {"step": "H2* → H2(g)", "times": "5/2", "rev-vdW-DF2": [0.4, 0.4, 10.5, 11.1, 11.6], "r²SCAN+rVV10": [0.49, 0.49, 9.5, 10.3, 10.9], "optB88-vdW": [0.35, 0.35, 11.0, 11.6, 11.9], "RPBE": [0.21, 0.21, 12.6, 12.8, 13.0], "log10_prefactor": 14.7}]}, "by_thermodynamics": {"about": "Each reactant's most favourable overall reaction by itself or with the film, whatever its rate, among the calculated solids and this network's gases, by rev-vdW-DF2's free energy at 300 °C.", "Mo(CH2CHCH2)Cp(CO)2": {"reaction": "20 Mo(s) + Mo(CH2CHCH2)Cp(CO)2(g) → 10 Mo2C(s) + MoO2(s) + 5 H2(g)", "electronic energy, and free energy at 200, 300 and 400 °C with each gas at 1 bar, in eV": {"rev-vdW-DF2": [-9.21, -12.23, -12.58, -12.96], "r²SCAN+rVV10": [-8.45, -11.48, -11.83, -12.21], "optB88-vdW": [-8.87, -11.89, -12.24, -12.62], "RPBE": [-5.31, -8.34, -8.69, -9.06]}, "agreement": "The functionals agree on the sign at 300 °C, where they differ by up to 3.89 eV, or 34% of its mean size."}, "CH3CH2OH": {"reaction": "9/2 Mo(s) + CH3CH2OH(g) → 2 Mo2C(s) + 1/2 MoO2(s) + 3 H2(g)", "electronic energy, and free energy at 200, 300 and 400 °C with each gas at 1 bar, in eV": {"rev-vdW-DF2": [-1.44, -2.97, -3.15, -3.34], "r²SCAN+rVV10": [-1.17, -2.7, -2.88, -3.07], "optB88-vdW": [-1.52, -3.05, -3.23, -3.42], "RPBE": [-0.39, -1.92, -2.1, -2.29]}, "agreement": "The functionals agree on the sign at 300 °C, where they differ by up to 1.13 eV, or 40% of its mean size."}}, "decomposition_in_the_gas": {"method": "Single points in Gaussian bases in our DFT code, on PBE0-D3(BJ) structures, for the single steps that a search with the learned potential OrbMol-v2 found likeliest. Saddles have transition-state theory's rates, and bonds that break without one a ceiling, from rejoining at every collision. The rates are for 10 Pa of the vapour in 100 Pa of N2, and are forward ones alone, so less is lost where the products rejoin. Surfaces, chains and routes of several steps aren't counted, and can be far faster. Against 5 measured rates of silanes' and aluminium alkyls' eliminations at high pressure, the rates were off by a mean factor of 18.1 in ωB97M-V, 19.8 in PBE0-D3(BJ) and 86.0 in r²SCAN-D4. As free-energy barriers, in ωB97M-V, 8 differences between them of over 0.2 eV (0.68 on average) were 29% off, and 100% had the right sign. So ωB97M-V missed our pass mark (tenfold, with differences under 50% off and 85% right in sign). No transition metal's rate was checked, nor the slowing at low pressure. These rates aren't in the simulation.", "Mo(CH2CHCH2)Cp(CO)2": {"fastest_at_400_°C": "Mo(CH2CHCH2)Cp(CO)2 → Mo(CH2CHCH2)Cp(CO) + CO", "log10 of a ceiling on the calculated channels' forward rate per second at 200, 300 and 400 °C": {"ωB97M-V": [-2.1, 1.5, 4.0], "PBE0-D3(BJ)": [-6.0, -1.7, 1.3], "r²SCAN-D4": [-6.8, -2.4, 0.7], "ωB97M(2)": [-4.1, -0.2, 2.6], "CCSD(T)": [-3.4, 0.4, 3.1]}}, "CH3CH2OH": {"fastest_at_400_°C": "CH3CH2OH → C2H4 + H2O", "log10 of the calculated channels' forward rate per second at 200, 300 and 400 °C": {"ωB97M-V": [-16.4, -11.2, -7.5], "PBE0-D3(BJ)": [-16.1, -10.9, -7.2], "r²SCAN-D4": [-14.7, -9.7, -6.2], "ωB97M(2)": [-16.9, -11.6, -7.8], "CCSD(T)": [-17.1, -11.8, -7.9]}}}}, "simulated_growth": {"about": "Simulated every 25 °C. Growth is the metal's atoms a nm² in the last cycle, and counts from 0.15. It's unlimited, as in chemical vapour deposition, if it's over 30 or if a dose of the precursor by itself still deposits over a quarter as much after 200 to 1,900 s of it, on the shared steps, which lack any traps or routes that this cycle's add. That deposit may then still be changing, by tenfold or more. What one reactant deposits otherwise is named at about that share, and etching is a net loss of the metal. Such rates assume an endless supply of gas. Self-limited growth needn't be saturated, since the cycle may clear the residues that stop a reactant by itself. A window is where growth is self-limited, the metal's share of the deposit is within 9 at.% of the film's, the precursor doesn't go on depositing with its residues, and no foreign solid is named. One is named only if it's favoured at the end of every dose (in unlimited growth, of the precursor's), among the elements and the incomplete set of compounds, nearly all binary, that were calculated. The face also has to hold over one atom a nm² of each of its foreign elements, even if only in whole ligands, so a solid may be favoured within a window too. Of several, the one that gains most for each of its atoms is named, though another may be more stable. All four functionals put every checked deposition from a halide, a carbonyl or RuO4 too far uphill, by about half of its enthalpy's mean size, so a lack of growth, or etching, may be false even where they agree.", "doubt": "As the precursor lands, a ligand already lets go of much of its hold on the metal, so its binding includes that, and its first barriers aren't those of the whole molecule. Whether a search finds such a form is partly chance, and can make similar precursors' binding differ by over 2 eV. The precursor's carbon has no sink in the model's main runs, so any that stays shuts the face, and limits the growth by assumption. A lack of deposition by the precursor alone, or a window's upper end, is therefore no sign that it's stable. In the other limit, if its carbon can also become graphite with no barrier, which may be too easy, the precursor alone first goes on depositing at 525 °C in rev-vdW-DF2. Only bare C atoms and chains become graphite, so any other fragments can jam the face, and delay that by over 100 K.", "rev-vdW-DF2": {"outcomes": {"50 to 650 °C": "no growth of Mo, with solid C favoured"}, "°C": [100, 150, 200, 250, 300, 350, 400], "Mo in a cycle": [0, 0, 0, 0, 0, 0, 0], "Mo from the precursor alone, with no sink for its carbon": [0, 0, 0, 0, 0, 0, 0], "Mo from the precursor alone, if its residues can form solids, and its carbon graphite, with no barrier": [0, 0, 0, 0, 0, 0, 0], "C left in broken ligands by its first dose": [4.9, 4.8, 4.7, 4.7, 4.8, 4.8, 5.2], "at_400_°C_where_the_cycles_give_no_growth": {"left_on_each_nm2": {"C2*": 2.4, "MoCp(CO)2*": 1.5, "C*": 0.52, "O*": 0.18}, "most_limiting_step": "The face is still slowly filling with C and O, of which the doses remove less than they bring."}}, "r²SCAN+rVV10": {"outcomes": {"50 to 650 °C": "no growth of Mo, with solid C favoured"}, "°C": [100, 150, 200, 250, 300, 350, 400], "Mo in a cycle": [0, 0, 0, 0, 0, 0, 0], "Mo from the precursor alone, with no sink for its carbon": [0, 0, 0, 0, 0, 0, 0], "Mo from the precursor alone, if its residues can form solids, and its carbon graphite, with no barrier": [0, 0, 0, 0, 0, 0, 0], "C left in broken ligands by its first dose": [4.9, 4.8, 4.7, 4.7, 4.7, 4.8, 4.9], "at_400_°C_where_the_cycles_give_no_growth": {"left_on_each_nm2": {"C2*": 2.4, "MoCp(CO)2*": 1.6, "C*": 0.23, "O*": 0.062}, "most_limiting_step": "The face is still slowly filling with C and O, of which the doses remove less than they bring."}}, "optB88-vdW": {"outcomes": {"50 to 650 °C": "no growth of Mo, with solid C favoured"}, "°C": [100, 150, 200, 250, 300, 350, 400], "Mo in a cycle": [0, 0, 0, 0, 0, 0, 0], "Mo from the precursor alone, with no sink for its carbon": [0, 0, 0, 0, 0, 0, 0], "Mo from the precursor alone, if its residues can form solids, and its carbon graphite, with no barrier": [0, 0, 0, 0, 0, 0, 0], "C left in broken ligands by its first dose": [4.9, 4.7, 4.7, 4.7, 4.8, 4.9, 5.4], "at_400_°C_where_the_cycles_give_no_growth": {"left_on_each_nm2": {"C2*": 2.5, "MoCp(CO)2*": 1.4, "C*": 0.63, "O*": 0.27}, "most_limiting_step": "The face is still slowly filling with C and O, of which the doses remove less than they bring."}}, "RPBE": {"outcomes": {"50 to 650 °C": "no growth of Mo, with solid C favoured"}, "°C": [100, 150, 200, 250, 300, 350, 400], "Mo in a cycle": [0, 0, 0, 0, 0, 0, 0], "Mo from the precursor alone, with no sink for its carbon": [0, 0, 0, 0, 0, 0, 0], "Mo from the precursor alone, if its residues can form solids, and its carbon graphite, with no barrier": [0, 0, 0, 0, 0, 2.4, 21], "C left in broken ligands by its first dose": [4.5, 4.5, 4.5, 4.5, 4.6, 5.3, 8.5], "at_400_°C_where_the_cycles_give_no_growth": {"left_on_each_nm2": {"C2*": 6.1, "C*": 0.9, "O*": 0.44}, "most_limiting_step": "The face is still slowly filling with C, of which the doses remove less than they bring."}}, "rev-vdW-DF2, if every adsorbate crowds every other": {"50 to 100 °C": "no growth of Mo, with solid MoC favoured", "125 to 650 °C": "no growth of Mo, with solid C favoured"}}, "one_simulated_cycle": {"about": "Cycle 100 of rev-vdW-DF2's simulation at 400 °C, on each nm². Only the largest amounts are given.", "doses": [{"dose": "Mo(CH2CHCH2)Cp(CO)2", "gases_given_off_less_taken_up": {}, "left_after_its_purge": {"C2*": 2.4, "MoCp(CO)2*": 1.5, "C*": 0.52, "O*": 0.18}}, {"dose": "CH3CH2OH", "gases_given_off_less_taken_up": {}, "left_after_its_purge": {"C2*": 2.4, "MoCp(CO)2*": 1.5, "C*": 0.52, "O*": 0.18}}]}, "simulated_window_up_to_400_°C": {"rev-vdW-DF2": "none", "r²SCAN+rVV10": "none", "optB88-vdW": "none", "RPBE": "none", "agreement": "No functional has one.", "rev-vdW-DF2, if every adsorbate crowds every other": "none"}}